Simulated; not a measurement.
{"formula": "La2Rh2AsPO2", "space_group": "P4mm", "property": "magnetic moments under pressure", "method": {"name": "r²SCAN, from cells of slightly less and more volume with the shape and atoms relaxed, at 0 K", "program": "dft", "known_error": "In our tests of r²SCAN on three strongly magnetic metals, the net moment's fall with pressure was within 12% of the measured one in two of them, but three times too small in YFe₂, and in 29 crystals whose d ln m/d ln V was 1 or more, another meta-GGA found no magnetic order in half, and typically differed by a factor of two in the rest."}, "caution": "Some of these results are doubtful; see the notes after them.", "structure": {"cell": {"a": 4.08, "c": 8.586}, "sites": [["La", "1a", 0, 0, 0], ["La", "1b", 0.5, 0.5, 0.284], ["Rh", "2c", 0.5, 0, 0.6535], ["As", "1a", 0, 0, 0.4927], ["P", "1b", 0.5, 0.5, 0.785], ["O", "2c", 0.5, 0, 0.1424]], "relaxed_in": "r²SCAN", "starting_structure": "a calculated one from the Open Quantum Materials Database"}, "values": {"log_moment_slope_with_log_volume": null, "hydrostatic_bulk_modulus_GPa": 100}, "ground_state": {"method": "r²SCAN", "program": "dft", "energy_above_hull_meV_per_atom": 0, "magnetic_order": "ferromagnetic", "kind_of_order_is_decided_in_this_method": false}, "notes_on_the_results": {"notes": ["With 2% less and more volume (steps of 0.02 in ln V), and the shape and atoms relaxed, in the same magnetic order, the pressure changes by +2.08 and −1.93 GPa, which is a bulk modulus of 100 GPa. Each 1% of volume changes a by 0.24% and c by 0.52%.", "The integral of the spin density's size, which is 0.08 μB per atom, changes by −4.87% when squeezed and by +2.71% when stretched. Those make no single slope, as where the spin state changes. The squeezed side alone gives a d ln m/d ln V of 2.43 and the stretched side 1.36, and neither counts as a result.", "The remaining notes are on the crystal's structure and ground state.", "The magnetic order is undecided, since the lowest states are too close to rank with confidence. DFT often gives a metal weak moments that the real one lacks, so this one's may not be real."]}, "run_times": {"this_property": ["r²SCAN relaxation in a fixed cell, 7 runs (8 atoms, 576 k-points, spin-polarised): from 18 s (4 steps) to 46 s (5 steps) on 16 vCPUs, summing to 3.4 min."]}}